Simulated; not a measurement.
{"formula": "TaNi2TeSe", "space_group": "Pnma", "property": "electric field gradients and quadrupole couplings", "method": {"name": "r²SCAN+rVV10", "program": "our DFT code", "known_error": "In our tests on 74 crystals, 83 quadrupole couplings of various elements lay typically 10% from the measured ones, and within 25% four times in five, though small ones can be far off."}, "notes": ["The gradients are for atoms at rest. Vzz is the tensor's principal value of largest size. A coupling is the size of eQVzz/h, for the isotope's tabulated quadrupole moment Q (Stone, IAEA, INDC(NDS)-0833, 2021). A site's number counts its element's sites in the structure's order.", "Spin–orbit coupling is left out, which can move the gradients at and beside Ta and Te. In our tests it moved some heavy elements' by next to nothing, and Bi's in Bi₂Se₃ by over half."], "caution": "Some of these results are doubtful; see the notes after them.", "structure": {"cell": {"a": 6.399, "b": 3.502, "c": 16.482}, "sites": [["Ni", "4c", 0.1005, 0.25, 0.1809], ["Ni", "4c", 0.2126, 0.25, 0.3198], ["Ta", "4c", 0.0937, 0.25, 0.7221], ["Te", "4c", 0.0935, 0.25, 0.9011], ["Se", "4c", 0.4066, 0.25, 0.1012]], "relaxed_in": "r²SCAN+rVV10", "starting_structure": "a calculated one from the Materials Project"}, "values": {"sites": {"Ni1": {"Vzz_1e21_V_per_m2": -3.09, "asymmetry": 0.82, "Vzz_axis": "at 42° to its shortest bond (to Se)", "isotope": "61Ni", "quadrupole_coupling_size_MHz": 12.1, "highest_NQR_line_MHz": 6.7}, "Ni2": {"Vzz_1e21_V_per_m2": -2.95, "asymmetry": 0.68, "Vzz_axis": "at 42° to its shortest bond (to Se)", "isotope": "61Ni", "quadrupole_coupling_size_MHz": 11.6, "highest_NQR_line_MHz": 6.21}, "Ta": {"Vzz_1e21_V_per_m2": -8.59, "asymmetry": 0.4, "isotope": "181Ta", "quadrupole_coupling_size_MHz": 659, "highest_NQR_line_MHz": 139}, "Te": {"Vzz_1e21_V_per_m2": -9.31, "asymmetry": 0.24}, "Se": {"Vzz_1e21_V_per_m2": 13.2, "asymmetry": 0.09}}}, "ground_state": {"method": "r²SCAN+rVV10", "program": "our DFT code", "energy_above_hull_meV_per_atom": 0, "magnetic_order": "none"}, "notes_on_the_results": {"notes": ["At Ni1, a coarser mesh of k-points changes the gradient by 5%.", "By Löwdin's projections, Ni1's d orbitals hold 8.84 electrons, and dxy + dx²−y² − (dxz + dyz)/2 − dz² is −0.05, with z along the axis of Vzz; Ni2's d orbitals hold 8.84 electrons, and dxy + dx²−y² − (dxz + dyz)/2 − dz² is −0.05, with z along the axis of Vzz. These counts move charge from anions to cations, so they compare only between sites with like neighbours, and to about 0.03 electron. A positive imbalance makes Vzz more positive, but uneven p orbitals, which aren't counted, often outweigh it.", "The gradient at Ni1 and Ni2 is less sure than the known error says. In our repeats of gradients over 0.3 × 10²¹ V/m² that passed our other checks, our DFT code's and VASP's sizes differed by over a quarter at 17 of 48 sites of Ni and 12 of 44 of Ir, against 4% of all others.", "At Ta, Te and Se, a coarser mesh of k-points may change the gradient by up to a quarter, or by 0.04 × 10²¹ V/m² where it is small.", "Where the asymmetry is near 1, Vzz's sign and axis say little."]}, "run_times": {"this_property": ["Our DFT code, r²SCAN+rVV10 single point with electric field gradients, 2 runs (20 atoms): 23 s (224 k-points) and 41 s (504 k-points) on 16 vCPUs (AMD EPYC).", "Our DFT code, r²SCAN+rVV10 single point (20 atoms, 224 k-points): 45 s on 16 vCPUs (AMD EPYC).", "Together these used 29 vCPU-minutes."]}}